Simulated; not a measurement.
{"material": "Bi(0001) on Sr-ended SrMoO₃(001) (cubic perovskite structure)", "family": "metal films on metallic oxides", "design": {"metal": "Bi(0001)", "substrate": "SrMoO3(001):Sr"}, "interface": "Bi(0001) on Sr-ended SrMoO₃(001) (cubic perovskite structure)", "metal_structure": "α-arsenic", "model": "A clean film on a clean face, at 0 K. It is strained to a common cell with at least six of its atoms to a layer, and never to a smaller one or a multiple of that, even where the two lattices match, so it usually meets the face at many different sites. The work of adhesion is the work to part them, or twice the metal's surface energy if that is less. The contact angle follows from it by the Young–Dupré equation.", "method": "r²SCAN+rVV10 with PAW, in the DFT code. The learned potential PET-MAD searched for the face's reconstruction and the film's placing, and DFT relaxed the lowest that it found, with the ceramic's lower half held and the film's outer layers rigid. There is no dipole correction. Each material's crystal, the ceramic's surface energy and the metal's were calculated once beforehand, and aren't among this design's timed runs. The crystals are from the DFT code, and a surface energy whose method isn't given above is from the DFT code.", "check_against_measurements": {"summary": "No measurement of wetting was found for these crystals, so the values are unchecked. On insulating oxides and halides, the same method's changes were 0.73 J/m² off, against 0.84 for predicting none.", "properties": {}}, "known_limit": "There is no Hubbard U, and no spin unless the metal is a magnet, so the oxide's metal ions at the cut face may be poorly described.", "warnings": ["This face's ending names its highest atoms, or an ionic crystal's highest cation, which needn't make up its whole outer plane.", "There is no spin–orbit coupling, which weakens the bonds of metallic bismuth, and lowers the conduction edge of a compound of lead or bismuth."], "work_of_adhesion_J_per_m2": 0.62, "work_to_part_J_per_m2": 0.72, "work_to_part_before_sides_relax_J_per_m2": 0.87, "work_to_part_by_PET_MAD_J_per_m2": 0.52, "given_back_as_sides_relax_J_per_m2": {"film": 0.02, "ceramic": 0.13}, "contact_angle_degrees": 0, "metal_surface_energy_J_per_m2": 0.31, "ceramic_surface_energy_mean_of_both_faces_J_per_m2": 1.56, "first_layer_above_highest_ceramic_atom_angstrom": 3.21, "first_layer_to_nearest_ceramic_atom": {"Bi–Sr": {"least_angstrom": 3.41, "mean_angstrom": 3.51, "film_atoms": 6, "film_atoms_near_the_least": 6, "near_means_within_angstrom": 0.35}, "Bi–O": {"least_angstrom": 3.77, "mean_angstrom": 3.95, "film_atoms": 6, "film_atoms_near_the_least": 5, "near_means_within_angstrom": 0.35}, "Bi–Mo": {"least_angstrom": 5.44, "mean_angstrom": 5.64, "film_atoms": 6, "film_atoms_near_the_least": 5, "near_means_within_angstrom": 0.35}}, "in_the_top_angstrom_of_a_cell_of_the_bare_face": "1 O and 1 Sr", "area_angstrom2": 109.8, "film_principal_strains": [0.0603, -0.0246], "angle_as_laid_between_film_shortest_in_plane_bond_and_face_shortest_repeat_degrees": 0.0, "k_mesh": [3, 2, 1], "crystals": ["SrMoO₃ is indexed in Pm-3m, with a = 3.961 Å, as DFT relaxed it. It started from the Materials Project's entry mp-18747, which PET-MAD relaxed first.", "Bi is indexed in R-3m, with a = 4.521 Å, c = 12.034 Å, as DFT relaxed it. It started from the Crystallography Open Database's entry 9009658, which PET-MAD relaxed first."], "structure_relaxed_by_PET_MAD": {"cell_angstrom": [[3.961, 7.922, 0.0], [-11.883, 3.961, 0.0], [0.0, 0.0, 33.781]], "elements": ["Sr", "Sr", "Sr", "Sr", "Sr", "Sr", "Sr", "O", "O", "O", "O", "O", "O", "O", "Mo", "Mo", "Mo", "Mo", "Mo", "Mo", "Mo", "O", "O", "O", "O", "O", "O", "O", "O", "O", "O", "O", "O", "O", "O", "Sr", "Sr", "Sr", "Sr", "Sr", "Sr", "Sr", "O", "O", "O", "O", "O", "O", "O", "Mo", "Mo", "Mo", "Mo", "Mo", "Mo", "Mo", "O", "O", "O", "O", "O", "O", "O", "O", "O", "O", "O", "O", "O", "O", "Sr", "Sr", "Sr", "Sr", "Sr", "Sr", "Sr", "O", "O", "O", "O", "O", "O", "O", "Mo", "Mo", "Mo", "Mo", "Mo", "Mo", "Mo", "O", "O", "O", "O", "O", "O", "O", "O", "O", "O", "O", "O", "O", "O", "Bi", "Bi", "Bi", "Bi", "Bi", "Bi", "Bi", "Bi", "Bi", "Bi", "Bi", "Bi", "Bi", "Bi", "Bi", "Bi", "Bi", "Bi", "Bi", "Bi", "Bi", "Bi", "Bi", "Bi", "Bi", "Bi", "Bi", "Bi", "Bi", "Bi", "Bi", "Bi", "Bi", "Bi", "Bi", "Bi"], "positions_angstrom": [[-2.055, 9.921, 15.329], [-5.897, 5.94, 15.264], [-1.955, 1.986, 15.327], [-1.98, 5.949, 15.274], [-6.034, 9.895, 15.299], [-9.812, 5.959, 15.309], [1.947, 5.951, 15.272], [-7.888, 4.015, 15.348], [-7.933, 7.944, 15.329], [-3.964, 4.086, 15.335], [-3.939, 7.862, 15.331], [3.944, 7.849, 15.345], [-0.018, 4.058, 15.331], [0.024, 7.812, 15.334], [-7.921, 3.967, 13.413], [-7.922, 7.928, 13.39], [-3.959, 3.964, 13.411], [-3.96, 7.933, 13.403], [3.964, 7.932, 13.417], [0.0, 3.963, 13.406], [0.0, 7.934, 13.414], [-5.938, 3.959, 13.388], [-5.939, 7.934, 13.393], [-1.98, 3.953, 13.39], [-1.977, 7.946, 13.394], [-9.899, 3.973, 13.42], [1.98, 3.963, 13.387], [1.983, 7.945, 13.388], [-3.967, 9.91, 13.437], [-7.911, 5.948, 13.378], [-3.958, 1.987, 13.484], [-3.954, 5.949, 13.315], [-7.923, 9.908, 13.353], [0.013, 1.986, 13.458], [0.001, 5.947, 13.309], [-5.945, 1.98, 11.36], [-5.941, 5.937, 11.359], [-1.983, 1.978, 11.36], [-1.982, 5.94, 11.366], [-5.947, 9.905, 11.36], [-9.906, 5.939, 11.359], [1.973, 5.945, 11.365], [-7.928, 3.953, 11.415], [-7.92, 7.921, 11.404], [-3.959, 3.927, 11.415], [-3.96, 7.956, 11.41], [0.009, 0.031, 11.417], [0.0, 3.931, 11.412], [-0.0, 7.969, 11.416], [-7.922, 3.961, 9.437], [-7.922, 7.922, 9.437], [-3.961, 3.961, 9.437], [-3.961, 7.922, 9.437], [0.0, 0.0, 9.437], [-0.0, 3.961, 9.437], [-0.0, 7.922, 9.437], [-5.941, 3.961, 9.437], [-5.941, 7.922, 9.437], [-1.98, 3.961, 9.437], [-1.98, 7.922, 9.437], [-9.902, 3.961, 9.437], [1.98, 3.961, 9.437], [1.98, 7.922, 9.437], [-3.961, 9.902, 9.437], [-7.922, 5.941, 9.437], [-3.961, 1.98, 9.437], [-3.961, 5.941, 9.437], [-7.922, 9.902, 9.437], [0.0, 1.98, 9.437], [0.0, 5.941, 9.437], [-5.941, 1.98, 7.331], [-5.941, 5.941, 7.331], [-1.98, 1.98, 7.331], [-1.98, 5.941, 7.331], [-5.941, 9.902, 7.331], [-9.902, 5.941, 7.331], [1.981, 5.941, 7.331], [-7.921, 3.96, 7.475], [-7.921, 7.921, 7.475], [-3.96, 3.96, 7.475], [-3.96, 7.921, 7.475], [-7.921, 11.882, 7.475], [0.001, 3.96, 7.475], [0.001, 7.921, 7.475], [-7.921, 3.961, 5.55], [-7.921, 7.922, 5.55], [-3.96, 3.961, 5.55], [-3.96, 7.922, 5.55], [-7.921, 11.883, 5.55], [0.0, 3.961, 5.55], [0.0, 7.922, 5.55], [-5.941, 3.96, 5.5], [-5.941, 7.921, 5.5], [-1.98, 3.96, 5.5], [-1.98, 7.921, 5.5], [-9.902, 3.96, 5.5], [-9.902, 7.921, 5.5], [1.981, 7.921, 5.5], [-3.96, 9.902, 5.501], [-7.922, 5.941, 5.501], [-3.96, 1.98, 5.501], [-3.96, 5.941, 5.501], [-7.922, 9.902, 5.501], [0.0, 1.98, 5.501], [0.0, 5.941, 5.501], [-4.038, 1.99, 18.59], [-2.081, 6.024, 18.748], [-6.706, 6.022, 18.687], [-11.339, 5.967, 18.619], [-4.71, 9.934, 18.655], [-9.343, 9.967, 18.716], [-1.824, 3.354, 20.183], [0.192, 7.348, 20.245], [-4.466, 7.341, 20.248], [-9.11, 7.314, 20.2], [-6.4, 3.368, 20.154], [-7.06, 11.297, 20.203], [-1.366, 0.668, 22.657], [0.615, 4.629, 22.657], [-4.006, 4.629, 22.657], [-8.628, 4.629, 22.657], [-2.026, 8.59, 22.657], [-6.647, 8.59, 22.657], [-3.786, 1.988, 24.27], [-1.806, 5.949, 24.27], [-6.427, 5.949, 24.27], [-11.048, 5.949, 24.27], [-4.446, 9.91, 24.27], [-9.068, 9.91, 24.27], [-1.586, 3.309, 26.668], [0.395, 7.27, 26.668], [-4.226, 7.27, 26.668], [-8.848, 7.27, 26.668], [-6.207, 3.309, 26.668], [-6.867, 11.23, 26.668], [-1.366, 0.668, 28.281], [0.615, 4.629, 28.281], [-4.006, 4.629, 28.281], [-8.628, 4.629, 28.281], [-2.026, 8.59, 28.281], [-6.647, 8.59, 28.281]]}, "structure_relaxed_by_DFT": {"cell_angstrom": [[3.961, 7.922, 0.0], [-11.883, 3.961, 0.0], [0.0, 0.0, 33.781]], "elements": ["Sr", "Sr", "Sr", "Sr", "Sr", "Sr", "Sr", "O", "O", "O", "O", "O", "O", "O", "Mo", "Mo", "Mo", "Mo", "Mo", "Mo", "Mo", "O", "O", "O", "O", "O", "O", "O", "O", "O", "O", "O", "O", "O", "O", "Sr", "Sr", "Sr", "Sr", "Sr", "Sr", "Sr", "O", "O", "O", "O", "O", "O", "O", "Mo", "Mo", "Mo", "Mo", "Mo", "Mo", "Mo", "O", "O", "O", "O", "O", "O", "O", "O", "O", "O", "O", "O", "O", "O", "Sr", "Sr", "Sr", "Sr", "Sr", "Sr", "Sr", "O", "O", "O", "O", "O", "O", "O", "Mo", "Mo", "Mo", "Mo", "Mo", "Mo", "Mo", "O", "O", "O", "O", "O", "O", "O", "O", "O", "O", "O", "O", "O", "O", "Bi", "Bi", "Bi", "Bi", "Bi", "Bi", "Bi", "Bi", "Bi", "Bi", "Bi", "Bi", "Bi", "Bi", "Bi", "Bi", "Bi", "Bi", "Bi", "Bi", "Bi", "Bi", "Bi", "Bi", "Bi", "Bi", "Bi", "Bi", "Bi", "Bi", "Bi", "Bi", "Bi", "Bi", "Bi", "Bi"], "positions_angstrom": [[-2.067, 9.923, 15.356], [-5.872, 5.943, 15.26], [-1.944, 1.984, 15.354], [-1.968, 5.946, 15.236], [-6.05, 9.904, 15.297], [-9.791, 5.955, 15.311], [1.934, 5.948, 15.25], [-7.9, 4.01, 15.337], [-7.928, 7.935, 15.318], [-3.972, 4.066, 15.324], [-3.934, 7.859, 15.317], [3.936, 7.85, 15.331], [-0.027, 4.046, 15.317], [0.024, 7.809, 15.316], [-7.922, 3.962, 13.397], [-7.921, 7.923, 13.379], [-3.96, 3.952, 13.397], [-3.959, 7.933, 13.389], [3.96, 7.931, 13.398], [0.0, 3.953, 13.39], [-0.001, 7.936, 13.396], [-5.941, 3.952, 13.357], [-5.94, 7.931, 13.363], [-1.982, 3.945, 13.357], [-1.978, 7.941, 13.358], [-9.903, 3.966, 13.383], [1.98, 3.954, 13.359], [1.98, 7.938, 13.35], [-3.968, 9.908, 13.402], [-7.914, 5.944, 13.344], [-3.962, 1.983, 13.439], [-3.956, 5.944, 13.29], [-7.928, 9.905, 13.326], [0.006, 1.981, 13.416], [-0.004, 5.942, 13.279], [-5.942, 1.983, 11.375], [-5.936, 5.939, 11.375], [-1.98, 1.981, 11.374], [-1.98, 5.942, 11.377], [-5.944, 9.907, 11.374], [-9.901, 5.94, 11.373], [1.976, 5.946, 11.377], [-7.928, 3.949, 11.389], [-7.921, 7.919, 11.381], [-3.961, 3.926, 11.389], [-3.963, 7.95, 11.385], [0.008, 0.023, 11.389], [0.002, 3.928, 11.386], [-0.003, 7.962, 11.388], [-7.922, 3.961, 9.437], [-7.922, 7.922, 9.437], [-3.961, 3.961, 9.437], [-3.961, 7.922, 9.437], [0.0, 0.0, 9.437], [0.0, 3.961, 9.437], [0.0, 7.922, 9.437], [-5.941, 3.961, 9.437], [-5.941, 7.922, 9.437], [-1.98, 3.961, 9.437], [-1.98, 7.922, 9.437], [-9.902, 3.961, 9.437], [1.98, 3.961, 9.437], [1.98, 7.922, 9.437], [-3.961, 9.902, 9.437], [-7.922, 5.941, 9.437], [-3.961, 1.98, 9.437], [-3.961, 5.941, 9.437], [-7.922, 9.902, 9.437], [0.0, 1.98, 9.437], [0.0, 5.941, 9.437], [-5.941, 1.98, 7.331], [-5.941, 5.941, 7.331], [-1.98, 1.98, 7.331], [-1.98, 5.941, 7.331], [-5.941, 9.902, 7.331], [-9.902, 5.941, 7.331], [1.981, 5.941, 7.331], [-7.921, 3.96, 7.475], [-7.921, 7.921, 7.475], [-3.96, 3.96, 7.475], [-3.96, 7.921, 7.475], [-7.921, 11.882, 7.475], [0.001, 3.96, 7.475], [0.001, 7.921, 7.475], [-7.921, 3.961, 5.55], [-7.921, 7.922, 5.55], [-3.96, 3.961, 5.55], [-3.96, 7.922, 5.55], [-7.921, 11.883, 5.55], [0.0, 3.961, 5.55], [0.0, 7.922, 5.55], [-5.941, 3.96, 5.5], [-5.941, 7.921, 5.5], [-1.98, 3.96, 5.5], [-1.98, 7.921, 5.5], [-9.902, 3.96, 5.5], [-9.902, 7.921, 5.5], [1.981, 7.921, 5.5], [-3.96, 9.902, 5.501], [-7.922, 5.941, 5.501], [-3.96, 1.98, 5.501], [-3.96, 5.941, 5.501], [-7.922, 9.902, 5.501], [0.0, 1.98, 5.501], [0.0, 5.941, 5.501], [-4.008, 1.95, 18.475], [-2.074, 6.002, 18.64], [-6.711, 5.986, 18.596], [-11.318, 5.94, 18.514], [-4.652, 9.888, 18.532], [-9.305, 9.93, 18.618], [-1.79, 3.325, 20.05], [0.223, 7.316, 20.114], [-4.449, 7.307, 20.13], [-9.092, 7.288, 20.1], [-6.347, 3.327, 20.031], [-6.998, 11.261, 20.065], [-1.38, 0.654, 22.431], [0.601, 4.614, 22.431], [-4.02, 4.614, 22.431], [-8.642, 4.614, 22.431], [-2.04, 8.575, 22.431], [-6.661, 8.575, 22.431], [-3.8, 1.974, 24.044], [-1.82, 5.935, 24.044], [-6.441, 5.935, 24.044], [-11.062, 5.935, 24.044], [-4.461, 9.896, 24.044], [-9.082, 9.896, 24.044], [-1.6, 3.294, 26.442], [0.381, 7.255, 26.442], [-4.24, 7.255, 26.442], [-8.862, 7.255, 26.442], [-6.221, 3.294, 26.442], [-6.881, 11.216, 26.442], [-1.38, 0.654, 28.055], [0.601, 4.614, 28.055], [-4.02, 4.614, 28.055], [-8.642, 4.614, 28.055], [-2.04, 8.575, 28.055], [-6.661, 8.575, 28.055]]}, "work_of_adhesion_is_capped": "The calculated work to part is larger than the metal's own work of cohesion, so the work of adhesion is the latter. The work to part is the interface's, and a margin of under about 0.1 J/m² doesn't settle which would break first.", "run_times": ["search of a film's placings with PET-MAD (141 atoms): 163 s on 16 vCPUs (AMD EPYC).", "r²SCAN+rVV10 relaxation of a slab, 5 runs (36 to 141 atoms): 55 to 340 s each on 16 vCPUs (AMD EPYC, Intel Xeon).", "r²SCAN+rVV10 relaxation of a joined cell (141 atoms): 596 s on 16 vCPUs (Intel Xeon).", "r²SCAN+rVV10 relaxation of a bare slab, 2 runs (105 atoms): 268 to 1,524 s each on 16 vCPUs (Intel Xeon).", "r²SCAN+rVV10 relaxation of a bare film in the DFT code, 2 runs (36 atoms): 97 to 99 s each on 16 vCPUs (AMD EPYC, Intel Xeon)."]}